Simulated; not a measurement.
{"formula": "Zr2Ni9Zn", "space_group": "P4/mmm", "property": "magnetocrystalline anisotropy and orbital moments", "method": {"name": "r²SCAN with spin–orbit coupling, in the projected form, by second variation, summed by tetrahedra, without the spins' canting", "program": "dft", "known_error": "On 20 ferromagnetic metals in our tests, given their measured structures and orders, it had the measured easy direction for 16 and the anisotropy constant within a factor of two for 10, but another order can reverse its sign. r²SCAN has no unique form for spins that can tilt. On 60 random magnets with small cells, in the DFT code but with smearing, older PAW data and coarser k-meshes, the spin–orbit part in its multicollinear form, which we trust less, differed from the projected form's by a median of 21%, and had the other sign for 6."}, "notes": ["These values belong to the calculated collinear order, which may well not be the real one, and another order would have others.", "The anisotropy is for 0 K, and includes the dipolar energy. We haven't tested the orbital moments against measurements.", "An element's sites are numbered as they come in the structure.", "The remaining notes are on the crystal's structure and ground state.", "r²SCAN can give a metal moments that are too large, or that the real one lacks, and can choose the wrong order."], "caution": "The crystal's structure or ground state is in some doubt; see the notes after the results.", "values": {"anisotropy_constant_MJ_per_m3": 0.068, "anisotropy_energy_meV_per_magnetic_atom": 0.063, "easy_axis": "c", "direction_is_clear_of_the_k_point_error": true, "spin_magnetisation_T": 0.1, "orbital_moments_μB": {"spins along c": {"Ni1": 0.038, "Ni4": 0.018}, "spins along a": {"Ni1": 0.052, "Ni4": 0.013}}}, "structure": {"cell": {"a": 3.683, "c": 10.807}, "sites": [["Zr", "2g", 0, 0, 0.3248], ["Ni", "1c", 0.5, 0.5, 0], ["Ni", "2e", 0, 0.5, 0.5], ["Ni", "2h", 0.5, 0.5, 0.328], ["Ni", "4i", 0, 0.5, 0.1535], ["Zn", "1a", 0, 0, 0]], "relaxed_in": "r²SCAN", "starting_structure": "a calculated one from the Alexandria database"}, "ground_state": {"method": "r²SCAN", "program": "dft", "energy_above_hull_meV_per_atom": 37, "magnetic_order": "ferromagnetic", "kind_of_order_is_decided_in_this_method": false}, "notes_on_the_results": {"notes": ["Spin–orbit coupling is added to the collinear state by second variation. In r²SCAN the spin moments within atomic spheres are Zr −0.04, Ni1 0.57, Ni4 0.25 μB.", "The easy axis is c. Spins at right angles to it, along a, cost 0.063 meV per magnetic atom more, so K = 0.068 MJ/m³, to within about 0.034 from the k-points and how they are summed.", "In meV per magnetic atom, the energy along a less that along c is made of +0.110 from spin–orbit coupling in second variation with smearing, −0.044 from removing the smearing and −0.004 from the dipolar fields between the atoms (without a sample's shape). Half the change in each element's spin–orbit energy is Zr +0.048, Ni +0.058, Zn +0.003. That splits what two elements cause together equally between them, and would add up to the first part if second order were exact.", "Orbital moments are means over a site's atoms, projected on orthogonalised (Löwdin) atomic orbitals, in second variation, and positive where parallel to the atom's spin.", "The anisotropy field 2|K|/M would be 1.78 T and the hardness 3.03, but no field, magnetic hardness or energy product is given as a value where μ₀M is under 0.2 T.", "The dipolar part is summed over the spin density of the run without spin–orbit coupling. It leaves out each atom's field on itself, taking an atom to be all the points that lie nearest to it.", "In its projected form, r²SCAN sees the spin density only along the direction that is being tested, so a tilt of the spins away from that direction has no exchange field. Symmetry lets the spins cant when they lie along some of these directions. The projected form leaves out the energy of that canting, which can exceed the whole anisotropy, and reverse its sign.", "The finest k-mesh has 2,304 points. The directions' energies are summed on it by tetrahedra, which have no smearing but converge more slowly with the k-mesh. The density, the spin and orbital moments and the elements' shares have a Gaussian smearing of 0.1 eV. The PAW data and the cutoff, of 528 eV, are the defaults of the DFT code.", "The remaining notes are on the crystal's structure and ground state.", "The magnetic order is undecided, since the lowest states are too close to rank with confidence."]}, "run_times": {"this_property": ["r²SCAN single point (12 atoms, 288 k-points, spin-polarised): 74 s on 4 vCPUs (Intel Xeon).", "NumPy and SciPy, dipolar sum over the spin density: 11 s on 4 vCPUs (Intel Xeon).", "r²SCAN single point with force-theorem magnetic anisotropy, continued from the converged state (12 atoms, 288 k-points, 2,304-point k-mesh for the non-self-consistent bands, spin-polarised): 7.5 min on 4 vCPUs (Intel Xeon).", "Together these used 36 vCPU-minutes."]}}